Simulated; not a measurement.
{"formula": "ScO2", "space_group": "C2/m", "property": "point defect", "of": {"defect": "Sc vacancy"}, "method": {"name": "r²SCAN supercell at one k-point, searched from several starting structures in PBEsol, corrected for its size, and set against HSE06's band edges", "program": "VASP 6.6.1, with our DFT code for the band edges and the permittivity, and pydefect 0.10.1 for the correction", "known_error": "This sort of defect wasn't checked systematically, but donors' levels deeper than 0.1 eV were 0.4 eV from measured ones on average, and anion vacancies' 0.6 eV; formation energies were 0.5 eV off for Schottky and Frenkel pairs, nearly all in halides, and a like calculation of neutral oxygen vacancies was 0.8 eV off."}, "notes": ["Charges from +3 to −3 were calculated, in a supercell of 96 atoms whose images lie 10.7 Å apart. There, at one mean-value k-point, away from Γ, VASP relaxed 29 defect structures with PBEsol, and then, with r²SCAN, the best at each charge that the defect held. A relaxation stops, often at its first step in the second functional, once it is predicted to gain under 4 meV more in the first or 8 meV in the second, and that gain is counted. One that runs out of steps may have up to 50 meV left. The size correction (after Kumagai and Oba) uses a static permittivity of 12.0 to 13.6 by axis.", "Each charge's spin was chosen at a k-point that splits degenerate levels, and in PBEsol unless another came close there, so a higher one may be the true one.", "The remaining notes are on the crystal's structure and ground state.", "The gap in r²SCAN is typically 20 to 30% too narrow, by our tests."], "caution": "Some of these results are doubtful; see the notes after them.", "values": {"stable_charges": null, "transition_levels": null, "formation_energy_with_fermi_level_at_valence_band_top_eV": null, "formation_energy_with_fermi_level_in_mid_gap_eV": null}, "structure": {"cell": {"a": 6.569, "b": 3.368, "c": 5.746, "beta": 95.8}, "sites": [["Sc", "4i", 0.1784, 0, 0.2254], ["O", "4i", 0.1426, 0, 0.8536], ["O", "4i", 0.4012, 0, 0.5452]], "relaxed_in": "r²SCAN", "starting_structure": "a calculated one from the Open Quantum Materials Database"}, "ground_state": {"method": "r²SCAN", "program": "our DFT code", "energy_above_hull_meV_per_atom": 77, "magnetic_order": "none"}, "notes_on_the_results": {"notes": ["The band edges are HSE06's, by our DFT code, 5.3 eV apart. Aligned by the mean electrostatic potential, HSE06's valence-band top lies 0.81 eV below r²SCAN's, and its conduction-band bottom 0.56 eV above r²SCAN's, whose gap is 3.94 eV with the supercell's settings. Unless it is said below, a deep level stays put while those edges move, so its depth changes by that edge's shift.", "The defect's levels aren't settled, since at a charge of −2 a run didn't finish or didn't settle.", "The study goes on without counting those runs of the defect, so none of the numbers below is settled. As the Fermi level rises through the gap, the defect's charge goes from 0 to −1, then −2, then −3. (0/−1) isn't settled: at a charge of 0, a further hole may well be held like the one before it, but this method can't show by how much. (−1/−2) isn't settled: it comes out 1.45 eV above the valence-band top and 3.86 eV below the conduction-band bottom, but would move towards the trapped hole's level by as much as that one is too deep. The crossing (−1/−3) doesn't depend on that, and lies 1.80 eV above the valence-band top. (−2/−3) lies 2.14 eV above the valence-band top and 3.18 eV below the conduction-band bottom: its hole traps itself on a bonded pair of O that were 1.45 Å apart. That comes from the closed shell's own orbital, counted from the band edge, which avoids the self-interaction that spreads such a carrier. This level moves with that edge, so HSE06's shift is no part of its depth. It isn't known whether the defect can turn positive.", "At a charge of −1, with two unpaired electrons and 77% of the atoms' spin on five O, its 7 nearest O (at first 2.11 to 2.23 Å away) move about 0.15 Å outwards. At a charge of −3, its 7 nearest O (at first 2.11 to 2.23 Å away) move about 0.2 Å outwards. At a charge of −2 the defect has the trapped hole. It is shared by two O that were already bonded, and hold 52% and 29% of its orbital. Their bond shortens from 1.45 to 1.34 Å. The first O's 3 bonds to Sc, of 2.13 to 2.93 Å, lengthen by between 0.10 and 0.13 Å.", "Formation energy, not settled: 0.60 eV with the Fermi level in mid-gap (4.80 eV or less at the valence-band top and −7.37 eV at the conduction-band bottom), with a chemical potential, counted from the element at 0 K, of −9.64 eV for Sc, in equilibrium with solid Sc₂O₃ from the Materials Project. By these energies the crystal can't form from O₂ at 1000 K and 1 bar (−1.10 eV for O), so, of the growths that its competing phases allow, the one that needs the least of that gas is taken, whether or not it is the best. Where the energy is below zero, the defect would form until it had moved the Fermi level. These energies put the crystal 73 meV per atom above its competing phases of other formulas, so it is taken as level with them, which narrows the chemical potentials' range or fixes them.", "At a charge of −2 the defect can capture an electron from the conduction-band bottom, which frees 3.18 eV. Its luminescence isn't settled, since its levels aren't, so these numbers are only for information. The atoms then move, by 1.9 amu^½ Å in mass-weighted distance, and give 1.10 eV to phonons, so the emission peaks at 2.08 eV. Of that relaxation, 0.32 eV is the correction for the cell's size, mostly for the ions' polarisation beyond it. The motion and its forces are only those within the cell. By the forces that set off that motion, the phonons' mean energy is 87 meV, and so the Huang–Rhys factor is 13. That makes the band 0.73 eV wide at half its height in the cold, and 0.75 eV at 300 K. The two states' parabolas cross 0.98 eV up, which is the classical barrier to capture without light. Any error in HSE06's gap passes into these energies.", "These further numbers aren't settled. States at a charge of +3, +2 and 0 aren't counted, since this method can't put a further, loosely held hole on the same footing as the trapped first one. If they are counted, then by r²SCAN's own states, at +3, +2, +1, 0, −1 and −3, without the trapped one, (+3/+2) lies 0.46 eV above the valence-band top, (+2/0) lies 0.60 eV above the valence-band top and (0/−1) lies 1.21 eV above the valence-band top."]}, "run_times": {"this_property": ["Our DFT code, r²SCAN single point (6 atoms, 160 k-points): 4 s on 4 vCPUs (Intel Xeon 6975P-C).", "Our DFT code, HSE06 single point with band energies (6 atoms, 100 k-points, bands at 8 k-points): 19 s on 16 vCPUs (AMD EPYC).", "Our DFT code, r²SCAN single point with band energies (6 atoms, 300 k-points, bands at 4 k-points): 3 s on 4 vCPUs (AMD EPYC 9R45).", "Our DFT code, r²SCAN DFPT Γ-point phonons, permittivity and Born charges with their ground state (6 atoms, 160 k-points, further k-points of its own for the field's response): 13 s on 4 vCPUs (Intel Xeon 6975P-C).", "pydefect, finite-size charge corrections, 38 runs: 2 to 6 s each on 4 vCPUs, summing to 1.8 min.", "Its runs, timed or not, include those on the perfect crystal, and any on an element, but not those behind its hull of competing phases."]}}